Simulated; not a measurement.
{"formula": "Ge5Te4Se", "space_group": "I4/mmm", "property": "band gap under pressure", "method": {"name": "r²SCAN+rVV10, from cells of slightly less and more volume with the shape and atoms relaxed, at 0 K", "program": "dft", "known_error": "In our tests of r²SCAN on nine mostly stiff crystals without moments, the gap's dE/d ln V was on average 1.0 eV from the measured one and its dE/dP 7 meV per GPa, though a soft crystal's error per GPa can be many times that."}, "caution": "Some of these results are doubtful; see the notes after them.", "structure": {"cell": {"a": 4.158, "c": 29.33}, "sites": [["Ge", "2a", 0, 0, 0], ["Ge", "4e", 0, 0, 0.2013], ["Ge", "4e", 0, 0, 0.4046], ["Te", "4e", 0, 0, 0.0994], ["Te", "4e", 0, 0, 0.3012], ["Se", "2b", 0, 0, 0.5]], "relaxed_in": "r²SCAN+rVV10", "starting_structure": "a calculated one from the Materials Project"}, "values": {"gap_slope_with_pressure_meV_per_GPa": null, "gap_slope_with_log_volume_eV": null, "least_direct_gap_slope_with_log_volume_eV": null, "hydrostatic_bulk_modulus_GPa": 56.5}, "measured": ["Measured on Ge5Te4Se (alloy, R3m): bulk modulus 45 GPa (synchrotron powder XRD in a diamond anvil cell)."], "ground_state": {"method": "r²SCAN+rVV10", "program": "dft", "energy_above_hull_meV_per_atom": 70, "band_gap_eV": 0.08, "band_gap_with_spin_orbit_eV": 0.0, "magnetic_order": "none"}, "notes_on_the_results": {"notes": ["With 1% less and more volume (steps of 0.01 in ln V), and the shape and atoms relaxed, the pressure changes by +0.58 and −0.55 GPa, which is a bulk modulus of 56.5 GPa. Each 1% of volume changes a by 0.33% and c by 0.35%.", "The r²SCAN+rVV10 gap falls under 0.05 eV, which counts as none, when squeezed, so no slope is given. From the squeezed cell to the stretched one, the conduction bands begin 0.044, 0.085 and 0.123 eV above the top of the valence bands.", "Spin–orbit coupling closes the gap in r²SCAN+rVV10, so these values, which leave it out, may be far off.", "The remaining notes are on the crystal's structure and ground state.", "In r²SCAN+rVV10, a gap as narrow as this crystal's is often half the real one, or less."]}, "run_times": {"this_property": ["r²SCAN+rVV10 relaxation in a fixed cell, 5 runs (10 atoms, 243 k-points): from 7 s (1 step) to 13 s (4 steps) on 16 vCPUs (AMD EPYC), summing to 51 s.", "r²SCAN+rVV10 single point with band energies, 3 runs (10 atoms, 128 k-points, bands at 76 k-points): 8 to 9 s each on 16 vCPUs (AMD EPYC), summing to 26 s.", "Together these used 21 vCPU-minutes."]}}